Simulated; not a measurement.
{"film": "hydrogenated amorphous silicon carbide (SiC:H) with 42% H", "guest": "Ti", "charge": "+1", "method": "Plane-wave PAW DFT in our DFT code, at Γ, in fixed periodic cells with one added atom of the guest. Many starts were proposed by a learned potential, and r²SCAN found every structure here, with a cutoff of 330 eV, coarse grids and a held total spin. Energies are single points at those structures, with a free spin and the program's search for lower electronic states, in r²SCAN, r²SCAN+rVV10 and PBEsol at 570 eV, and in HSE06 and DD-PBE0 at 510 eV. (The cutoffs are smooth, and the program's warnings quote their upper ends, 10% higher.) Another method may prefer another site, spin or path than r²SCAN's. DD-PBE0 is PBE0 with 1/ε∞ of exact exchange, here 0.24. A full shell with a wide gap was tested for a magnetic state only in r²SCAN. There is no spin–orbit coupling, and no thermal or zero-point term. A cell's highest filled and lowest empty Kohn–Sham levels are given where they lie at the guest, shifted for its images, which can put them outside the gap.", "cells": "The film is modelled by 5 periodic cells, with no surface, which were chosen from 12 for a low energy and a wide gap. Each was built from chosen groups, with no dangling bond, by Wooten, Winer and Weaire's bond switching on our own rough springs, at a chosen 1.95 g/cm³, so its chemistry is assumed, and a deposited film has more defects. The learned potential PET-MAD-S 1.6 then relaxed each, with or without a brief anneal, and kept whichever of 70 or more local disturbances lowered it, and r²SCAN+rVV10 relaxed it to zero stress. This record uses 3 of them.", "check_against_measurements": "This film and charge haven't been checked. In the method's main check, which it missed, singly charged ions' barriers in SiO₂ and As₂Se₃ were about a quarter too low. Six looser comparisons were from 56% too low to 31% too high, and four disputed or doubtful measurements were missed by factors of 2 to 9.", "known_errors": "Cells' barriers scatter by a median 21% of their mean. A missed chain leaves a barrier too high, and a missed site too low. Searched twice as hard from another seed, 11 barriers under 2.8 eV moved by a mean of 7% (37% at worst). Higher ones are usually too high: 11 moved by a mean of 12% (39% at worst), mostly downwards. The RPA, at r²SCAN's structures, differed from 113 full shells' barriers by a mean of 4%, and VASP's r²SCAN from 14 barriers by 1%. In cells four times as large, 9 barriers at charge +1 moved by a mean of 1.4%, and 3 other saddles weren't found again. Real films have rarer and deeper traps, and other defects, than a few small cells do.", "film_alone": {"atoms_in_a_cell": {"Si": 40, "C": 44, "H": 60}, "density_g_per_cm3": 1.98, "r²SCAN_permittivity_at_Γ_as_a_median_of_three_cells": {"static": 5.76, "optical": 4.25}, "gap_at_Γ_eV": {"r²SCAN": 3.09, "r²SCAN+rVV10": 3.06, "PBEsol": 2.67, "HSE06": 3.7, "DD-PBE0": 4.37}}, "definitions": "A cell's barrier is the highest top on the lowest chain of hops found that takes the guest from its lowest site to a site at least 10 Å away, and counts from the lowest site. The search, in r²SCAN, pulled the guest from the low sites in many directions, ran elastic bands between some of them, converged the saddles that mattered, and relaxed to both sides of each. The other methods were run only at the first site and r²SCAN's one or two highest tops, so they can miss their own highest. It's that atom's own barrier, with no field and no other defect. The charge is the whole cell's, and the barrier has no correction for its images. The film's strain energy is that of its atoms as they stand, with the guest taken away, over the untouched film. Its lasting change compares the last site with the first, each emptied and relaxed. Two of the film's atoms count as bonded up to 0.33 Å over their covalent radii's sum, unless both are Si, Ge, B or P and they share two or more N, O or C neighbours. A bond is listed as broken or made only if their distance also changes by over 0.5 Å, and a metal's contacts with metals, Si or Ge aren't listed.", "this_charge's_mean_energy_over_the_stablest_at_mid-gap_eV": {"HSE06": 0.31}, "mean_barrier_eV": {"r²SCAN": 2.55, "r²SCAN+rVV10": 2.54, "PBEsol": 2.51, "HSE06": 2.51, "DD-PBE0": 2.51}, "methods_spread_percent_of_r²SCAN's": 2, "methods_agree_on_the_cells'_order": true, "rates": {"about": "log₁₀ of the rate a second of such a move, from each method's mean barrier, with an assumed prefactor of 10¹³ a second, no field, and the film and the charge unchanged. An error of 0.2 eV is 1.5 powers of ten at 400 °C.", "100 °C": {"r²SCAN": -21.4, "r²SCAN+rVV10": -21.3, "PBEsol": -20.9, "HSE06": -20.9, "DD-PBE0": -20.9, "r²SCAN's_slowest_and_fastest_cells": [-28.3, -17.5]}, "400 °C": {"r²SCAN": -6.1, "r²SCAN+rVV10": -6.0, "PBEsol": -5.8, "HSE06": -5.8, "DD-PBE0": -5.8, "r²SCAN's_slowest_and_fastest_cells": [-9.9, -3.9]}}, "by_cell": {"cell 1": {"search": "8 paths that a learned potential proposed, 151 pulls (16 of them drawing together atoms of the film that had lost a bond) and 10 bands met 128 sites and 27 converged saddles, in 8,908 force calls, of which the last 3,836 gained little or nothing.", "barrier_eV": {"r²SCAN": 2.26, "r²SCAN+rVV10": 2.29, "PBEsol": 2.29, "HSE06": 2.12, "DD-PBE0": 2.13}, "r²SCAN": {"lowest_site": {"film's_bonds_changed": {"broken": {"C–H": 1}}, "neighbours_Å": "H 1.73, H 1.94, C 2.09, H 2.16, C 2.41, Si 2.62, C 2.69", "cell's_moment_μB": 1.0, "guest's_Hirshfeld_moment_μB": 0.77, "highest_filled_level": {"over_the_film's_valence_edge_eV": 0.1, "share_on_the_guest": 0.56}, "lowest_empty_level": {"over_the_film's_valence_edge_eV": 1.44, "share_on_the_guest": 0.57}, "film's_strain_energy_eV": 4.76, "atoms_within_3.6_Å_of_the_guest_xyz": "H 0.85 0.34 1.47; H 1.75 -0.22 -0.82; C 0.05 -2.08 0.18; H 1.04 1.89 0.10; C -1.59 1.65 -0.74; H -1.35 2.09 0.24; Si 1.30 0.23 -2.23; Si -2.54 -0.01 -0.63; C -2.29 -0.85 1.13; Si -0.36 2.08 -2.08; Si -0.97 -2.23 1.71; Si -1.29 -2.55 -1.06; C -2.04 -1.07 -2.10; H 3.21 0.72 0.46; H 0.82 -1.33 3.00; Si 1.54 -3.18 0.02; Si 1.08 3.37 -0.23; C 0.57 -1.13 -3.36"}, "highest_top": {"distance_from_the_lowest_site_Å": 10.0, "film's_bonds_changed_since_then": {"made": {"C–H": 1}}, "neighbours_Å": "H 1.83, H 1.98, H 2.02, C 2.41, Si 2.70", "cell's_moment_μB": 1.0, "guest's_Hirshfeld_moment_μB": 0.89, "highest_filled_level": {"over_the_film's_valence_edge_eV": 0.68, "share_on_the_guest": 0.46}, "lowest_empty_level": {"over_the_film's_valence_edge_eV": 1.73, "share_on_the_guest": 0.56}, "film's_strain_energy_eV": 1.18, "atoms_within_3.6_Å_of_the_guest_xyz": "H -1.53 -0.64 -0.77; H -0.47 1.91 0.19; H -1.65 -0.26 1.13; C 0.67 -2.25 0.53; Si -1.24 -2.12 0.10; C 0.39 2.33 0.78; H 2.23 0.84 -0.89; C 2.63 0.32 0.02; Si 2.19 -1.54 -0.36; H -0.85 1.73 -2.09; Si 1.99 1.48 1.44; H 1.81 -1.47 -1.80; C -2.24 0.29 1.90; H 0.15 -1.10 2.74; H -1.53 0.86 2.50; H -0.13 2.74 1.65; H 0.71 3.15 0.14; H 0.82 -3.26 0.12; Si 0.99 -2.26 2.38; H 0.81 0.29 3.39"}, "hops": [{"top_eV": 1.91, "neighbours_at_the_top_Å": "H 1.87, H 1.89, C 1.99, H 2.30, C 2.33, Si 2.45", "next_site_eV": 0.91, "neighbours_there_Å": "H 1.75, C 2.08, C 2.24, C 2.25, H 2.44, Si 2.46", "guest_moves_Å": 2.2, "film's_largest_move_Å": 2.3, "lesser_sites_passed": 2}, {"top_eV": 2.2, "neighbours_at_the_top_Å": "H 1.80, C 2.35, H 2.36, C 2.42, Si 2.57", "next_site_eV": 1.13, "neighbours_there_Å": "H 2.02, H 2.34, H 2.41, C 2.47, C 2.53, Si 2.74", "guest_moves_Å": 1.4, "film's_largest_move_Å": 2.4, "lesser_sites_passed": 1}, {"top_eV": 1.42, "top_is": "a site with next to no barrier beside it", "neighbours_at_the_top_Å": "H 1.99, H 2.07, H 2.15, H 2.30, C 2.34, Si 2.43, C 2.66", "next_site_eV": 1.12, "neighbours_there_Å": "H 1.86, H 2.10, H 2.10, H 2.12, H 2.38, C 2.49, Si 2.61", "guest_moves_Å": 1.9, "film's_largest_move_Å": 0.7, "lesser_sites_passed": 1}, {"top_eV": 1.58, "top_is": "the highest point of a pull or a band, as no saddle converged", "neighbours_at_the_top_Å": "H 1.83, H 1.87, H 2.21, H 2.23, H 2.41, H 2.42, H 2.43", "next_site_eV": 1.51, "neighbours_there_Å": "H 1.75, H 1.78, H 2.02, H 2.43, H 2.47", "guest_moves_Å": 2.9, "film's_largest_move_Å": 0.6, "lesser_sites_passed": 2}, {"top_eV": 1.71, "neighbours_at_the_top_Å": "H 2.05, H 2.06, H 2.20, H 2.31", "next_site_eV": 1.49, "neighbours_there_Å": "H 1.92, H 2.08, H 2.13, H 2.33, H 2.34, C 2.49", "guest_moves_Å": 3.7, "film's_largest_move_Å": 0.5, "lesser_sites_passed": 2}, {"top_eV": 2.26, "neighbours_at_the_top_Å": "H 1.83, H 1.98, H 2.02, C 2.41, Si 2.70", "next_site_eV": 1.35, "neighbours_there_Å": "H 1.85, H 1.89, H 1.99, H 2.07, C 2.34, Si 2.57, C 2.78", "guest_moves_Å": 1.9, "film's_largest_move_Å": 0.8}], "film's_bonds_changed_at_the_end": {"made": {"C–H": 1}}, "lasting_change_in_the_film_eV": 0.0}}, "cell 2": {"search": "16 paths that a learned potential proposed, 485 pulls (88 of them drawing together atoms of the film that had lost a bond) and 16 bands met 188 sites and 75 converged saddles, in 20,932 force calls, of which the last 7,372 gained little or nothing. It had gone on from a lower site that was found after it first ended.", "barrier_eV": {"r²SCAN": 3.06, "r²SCAN+rVV10": 3.02, "PBEsol": 2.9, "HSE06": 2.99, "DD-PBE0": 2.99}, "r²SCAN": {"lowest_site": {"film's_bonds_changed": {"broken": {"Si–C": 3}, "made": {"Si–Si": 1, "Si–C": 1}}, "neighbours_Å": "H 1.98, H 1.98, C 2.00, C 2.15, C 2.54", "cell's_moment_μB": 1.0, "guest's_Hirshfeld_moment_μB": 0.8, "highest_filled_level": {"over_the_film's_valence_edge_eV": 0.0, "share_on_the_guest": 0.64}, "lowest_empty_level": {"over_the_film's_valence_edge_eV": 1.12, "share_on_the_guest": 0.37}, "film's_strain_energy_eV": 2.45, "atoms_within_3.6_Å_of_the_guest_xyz": "H -1.62 -1.05 0.40; H -0.57 0.44 1.84; C 1.07 1.69 0.05; C 1.31 -1.16 1.25; Si -1.14 -2.10 -0.65; C -1.04 -0.86 -2.15; Si 2.12 0.91 -1.36; Si 0.18 -0.67 2.67; Si 1.09 -2.59 0.05; Si 0.71 -0.34 -2.82; Si -0.08 2.92 -0.88; H -2.59 1.68 1.02; Si -2.30 0.66 -2.21; Si 3.02 -0.50 1.21; H -3.16 0.37 -1.03; Si 1.91 2.32 1.66; H -0.45 2.46 2.37; H -2.09 -1.25 2.48; C 3.43 -0.11 -0.59"}, "highest_top": {"distance_from_the_lowest_site_Å": 5.9, "film's_bonds_changed_since_then": {"broken": {"Si–Si": 2, "Si–C": 1}, "made": {"Si–C": 3}}, "neighbours_Å": "H 1.86, H 1.89, H 1.97, H 2.08, H 2.43, Si 3.20", "cell's_moment_μB": 1.0, "guest's_Hirshfeld_moment_μB": 0.98, "highest_filled_level": {"over_the_film's_valence_edge_eV": 0.3, "share_on_the_guest": 0.3}, "lowest_empty_level": {"over_the_film's_valence_edge_eV": 1.23, "share_on_the_guest": 0.56}, "film's_strain_energy_eV": 2.0, "atoms_within_3.6_Å_of_the_guest_xyz": "H 0.97 0.96 1.26; H -0.21 -1.75 0.67; H 0.02 1.17 -1.58; H 1.22 -0.01 -1.69; Si -1.44 -1.01 1.50; H 1.93 -0.97 1.11; C 0.58 2.09 -1.31; C 1.87 -0.86 -1.53; H -2.42 0.77 -0.63; H -1.61 -2.05 -0.87; H 1.32 -1.80 -1.66; H -0.12 2.69 -0.73; Si 0.38 1.03 2.68; Si 2.97 -0.78 0.03; C -0.49 -0.57 3.01; Si -2.10 1.95 1.42; Si 2.28 2.37 -0.38; H 0.30 -1.32 3.15; C -3.44 0.43 -0.79"}, "hops": [{"top_eV": 2.42, "neighbours_at_the_top_Å": "H 1.80, C 2.00, C 2.19, Si 2.54", "next_site_eV": 1.84, "neighbours_there_Å": "H 1.82, C 1.97, C 2.20, H 2.46, H 2.47, Si 2.55", "guest_moves_Å": 1.0, "film's_largest_move_Å": 2.0}, {"top_eV": 2.88, "neighbours_at_the_top_Å": "C 1.86, H 1.89, H 1.98, H 2.22, H 2.40, Si 2.44, Si 2.48, Si 2.61", "next_site_eV": 2.28, "neighbours_there_Å": "H 1.76, H 1.95, H 2.04, H 2.11, C 2.25, H 2.35, Si 2.73", "guest_moves_Å": 1.4, "film's_largest_move_Å": 2.7, "lesser_sites_passed": 2}, {"top_eV": 2.83, "top_is": "the highest point of a pull or a band, as no saddle converged", "neighbours_at_the_top_Å": "H 1.79, H 1.79, H 2.00, H 2.18, H 2.19, H 2.23, C 2.46, Si 2.81", "next_site_eV": 2.27, "neighbours_there_Å": "H 1.83, H 1.88, H 1.97, H 2.00, H 2.35, C 2.37, Si 2.58, C 2.88", "guest_moves_Å": 2.0, "film's_largest_move_Å": 1.0, "lesser_sites_passed": 1}, {"top_eV": 3.01, "neighbours_at_the_top_Å": "H 1.75, H 1.90, H 1.90, H 2.12, H 2.24, Si 2.35", "next_site_eV": 2.37, "neighbours_there_Å": "H 1.74, H 1.81, H 1.89, H 2.14, H 2.16, Si 2.40, C 2.64", "guest_moves_Å": 3.1, "film's_largest_move_Å": 1.6, "lesser_sites_passed": 5}, {"top_eV": 3.06, "neighbours_at_the_top_Å": "H 1.86, H 1.89, H 1.97, H 2.08, H 2.43, Si 3.20", "next_site_eV": 1.66, "neighbours_there_Å": "H 1.94, C 2.13, H 2.24, H 2.32, H 2.44, H 2.44, H 2.50, Si 2.62, Si 2.71, C 2.81", "guest_moves_Å": 2.1, "film's_largest_move_Å": 2.6, "lesser_sites_passed": 1}, {"top_eV": 2.5, "neighbours_at_the_top_Å": "H 1.88, H 2.03, C 2.18, H 2.19, C 2.48, Si 2.50, C 2.89", "next_site_eV": 1.86, "neighbours_there_Å": "H 1.89, C 2.06, C 2.07, H 2.14, Si 2.46", "guest_moves_Å": 4.5, "film's_largest_move_Å": 2.6, "lesser_sites_passed": 7}], "film's_bonds_changed_at_the_end": {"broken": {"Si–C": 3, "Si–Si": 1, "Si–H": 1}, "made": {"Si–H": 1, "Si–C": 3}}, "lasting_change_in_the_film_eV": 0.98}}, "cell 3": {"search": "6 paths that a learned potential proposed, 629 pulls (143 of them drawing together atoms of the film that had lost a bond) and 26 bands met 314 sites and 106 converged saddles, in 32,459 force calls, of which the last 3,979 gained little or nothing.", "barrier_eV": {"r²SCAN": 2.32, "r²SCAN+rVV10": 2.3, "PBEsol": 2.34, "HSE06": 2.41, "DD-PBE0": 2.41}, "r²SCAN": {"lowest_site": {"film's_bonds_changed": {"broken": {"Si–C": 3, "Si–H": 4, "C–H": 1}, "made": {"Si–C": 1, "Si–H": 4, "C–H": 1}}, "neighbours_Å": "H 1.79, H 1.83, H 2.04, C 2.05, C 2.11, H 2.40, H 2.40", "cell's_moment_μB": 1.0, "guest's_Hirshfeld_moment_μB": 0.78, "highest_filled_level": {"over_the_film's_valence_edge_eV": -0.21, "share_on_the_guest": 0.56}, "lowest_empty_level": {"over_the_film's_valence_edge_eV": 0.92, "share_on_the_guest": 0.62}, "film's_strain_energy_eV": 2.94, "atoms_within_3.6_Å_of_the_guest_xyz": "H -1.24 -0.98 -0.85; H 1.49 1.05 0.02; H -0.49 1.55 -1.23; C -0.03 -0.40 2.01; C 1.42 -1.57 -0.04; H -2.13 0.97 -0.55; H 1.15 -0.26 -2.09; C -1.58 1.37 -1.41; Si 2.53 -0.11 0.32; Si 0.58 -2.15 1.47; Si -1.60 -2.42 -0.55; Si 1.54 0.06 2.98; H 1.73 2.94 -0.17; C -0.91 -3.14 0.99; H -1.92 2.41 -1.51; Si -1.57 -0.29 3.04; H -0.29 -2.37 -2.55; H 1.22 2.14 -2.50"}, "highest_top": {"distance_from_the_lowest_site_Å": 1.7, "film's_bonds_changed_since_then": {"broken": {"Si–H": 2, "C–H": 1}, "made": {"Si–C": 1, "Si–H": 1, "C–H": 1}}, "neighbours_Å": "H 1.68, H 1.71, H 1.82, H 1.88, H 1.94", "cell's_moment_μB": 1.0, "guest's_Hirshfeld_moment_μB": 0.72, "highest_filled_level": {"over_the_film's_valence_edge_eV": -0.11, "share_on_the_guest": 0.5}, "lowest_empty_level": {"over_the_film's_valence_edge_eV": 1.36, "share_on_the_guest": 0.37}, "film's_strain_energy_eV": 4.8, "atoms_within_3.6_Å_of_the_guest_xyz": "H -0.25 0.14 1.65; H 1.17 0.87 0.90; H 0.16 -1.36 -1.20; H -1.18 -1.39 0.47; H 0.28 1.36 -1.36; Si 1.54 -0.77 1.55; C -2.22 -1.10 0.13; C 0.47 -2.19 1.08; H 0.55 2.27 0.98; Si 1.68 -1.44 -1.49; C 2.62 -0.74 0.03; H -2.70 -0.45 0.86; H -1.35 -0.54 2.48; Si 0.16 0.75 -2.79; Si -2.78 -0.60 -1.60; C -1.43 -0.24 -2.95; C 1.72 -0.36 -2.95; C 0.03 3.16 1.36; H -0.95 3.24 0.87"}, "hops": [{"top_eV": 1.25, "neighbours_at_the_top_Å": "H 1.74, H 1.88, H 2.02, H 2.06, C 2.12, H 2.23", "next_site_eV": 0.29, "neighbours_there_Å": "H 1.87, H 1.94, H 2.02, C 2.12, H 2.13, H 2.23, Si 2.58", "guest_moves_Å": 0.8, "film's_largest_move_Å": 2.7}, {"top_eV": 1.12, "neighbours_at_the_top_Å": "H 1.77, H 1.80, H 2.02, C 2.12, C 2.89", "next_site_eV": 0.09, "neighbours_there_Å": "H 1.80, H 1.82, H 1.87, C 2.07, C 2.18, H 2.20", "guest_moves_Å": 0.3, "film's_largest_move_Å": 1.5, "lesser_sites_passed": 2}, {"top_eV": 2.0, "neighbours_at_the_top_Å": "H 1.72, H 1.73, C 1.98, C 2.07, H 2.13, Si 2.61", "next_site_eV": 0.95, "neighbours_there_Å": "H 1.73, H 1.76, H 1.86, H 1.86, H 1.91, C 2.87", "guest_moves_Å": 0.9, "film's_largest_move_Å": 3.1, "lesser_sites_passed": 3}, {"top_eV": 2.32, "neighbours_at_the_top_Å": "H 1.68, H 1.71, H 1.82, H 1.88, H 1.94", "next_site_eV": 0.95, "neighbours_there_Å": "H 1.73, H 1.76, H 1.86, H 1.86, H 1.92, C 2.87", "guest_moves_Å": 0.0, "film's_largest_move_Å": 2.6, "lesser_sites_passed": 1}, {"top_eV": 2.22, "neighbours_at_the_top_Å": "H 1.75, H 1.79, H 1.95, C 2.29, H 2.29, Si 2.72, C 2.90", "next_site_eV": 1.28, "neighbours_there_Å": "H 1.78, H 2.00, H 2.13, H 2.21, H 2.37, C 2.50, C 2.58, Si 2.77", "guest_moves_Å": 6.1, "film's_largest_move_Å": 4.1, "lesser_sites_passed": 3}, {"top_eV": 2.32, "neighbours_at_the_top_Å": "H 1.75, H 1.83, H 1.96, H 2.21, H 2.47, Si 2.65", "next_site_eV": 1.36, "neighbours_there_Å": "H 1.91, H 2.03, H 2.18, H 2.19, C 2.44, Si 2.64, Si 2.71", "guest_moves_Å": 10.9, "film's_largest_move_Å": 6.4, "lesser_sites_passed": 13}], "film's_bonds_changed_at_the_end": {"broken": {"Si–H": 4, "Si–Si": 1, "C–H": 1}, "made": {"Si–H": 4, "Si–C": 1, "C–H": 1}}, "lasting_change_in_the_film_eV": -0.58}}}, "doubts": ["Some of these results are doubtful; see the notes after them."], "notes_on_the_results": {"doubts": ["At the highest top in cell 1, the state in PBEsol, HSE06 and DD-PBE0 has a moment of about 3 μB, but the structure was found with 1.", "In cell 2 the guest leaves the film damaged, so a lower way probably exists, which may be a collective one.", "In the single step over the highest top in cell 3, one of the film's atoms moves 2.9 Å, and the guest only 0.5 Å. That may be what frees the guest, or a lower chain may avoid it."]}, "run_times": ["further relaxations at one charge, in r²SCAN at the searches' cutoff, in our DFT code, 3 runs (145 atoms): 144 to 161 s each on one H100.", "a stretch of the search for hops, in r²SCAN at the searches' cutoff, in our DFT code, 10 runs (145 atoms): 346 to 4,217 s each on one H100.", "searches for saddles and their ends with a learned potential, and not DFT, 8 runs (145 atoms): 538 to 842 s each on one shared H100.", "saddles from proposed paths, in r²SCAN at the searches' cutoff, in our DFT code, 4 runs (145 atoms): 177 to 511 s each on one H100.", "single points in r²SCAN, with the search for lower states, in our DFT code, 12 runs (144 to 145 atoms): 55 to 746 s each on 8 vCPUs (AMD EPYC 9755).", "single points in r²SCAN, then r²SCAN+rVV10, then PBEsol, with the search for lower states, in our DFT code, 9 runs (145 atoms): 154 to 385 s each on 8 vCPUs (AMD EPYC 9755).", "single points in HSE06, then DD-PBE0, with the search for lower states, in our DFT code, 9 runs (145 atoms): 23 to 61 s each on one H100.", "relaxations of the film with the guest taken out, in r²SCAN at the searches' cutoff, in our DFT code, 4 runs (144 atoms): 154 to 254 s each on 4 vCPUs (AMD EPYC 9755).", "bands that could complete a lower chain, in r²SCAN at the searches' cutoff, in our DFT code, 3 runs (145 atoms): 46 to 131 s each on one H100."]}